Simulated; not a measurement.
{"formula": "Ca3ScHf2P6", "space_group": "C2/m", "property": "optical response and colour of a metal", "method": {"name": "r²SCAN", "program": "dft", "known_error": "In our tests on 21 metals, its reflectance near 633 nm missed the measured one by 4 percentage points in the median, but by 19 to 28 in copper, TiN and AuAl₂, and in an earlier test by 38 in VN."}, "notes": ["The spectrum is that of independent particles, without local fields or spin–orbit coupling. The free electrons' damping isn't calculated, but taken as 0.1 eV. The transitions between bands are smeared by 0.1 eV, and their lifetimes, which would smooth peaks and dips, are left out.", "A reflectance is a flat surface's at normal incidence, and the colour is that of its mirror reflection in daylight. They and ε are means over polarisations. The film is free-standing and has that mean ε, and the sunlight is AM1.5G. The sphere is far smaller than the wavelength, and a value for a range is a mean over photon energy.", "The lowest plasmon is taken as the first energy at which ε₁ rises through zero with an ε₂ under 2, or under 5 if that zero is sharp. The strongest peak of energy loss can lie far higher. Over 8 eV ε₁ often grazes zero, so the plasmon can be many eV wide, and another zero could have counted. Its energy hasn't been tested against measurement."], "values": {"unscreened_plasma_energy_of_free_electrons_eV": 2.74, "least_unscreened_plasma_energy_over_polarisations_eV": 2.1, "polarisation_of_plasmon_and_onset": "in the direction in which the crystal conducts best", "lowest_plasmon_eV": 16.97, "interband_onset_eV": null, "reflectance_percent": {"450 nm": 33, "550 nm": 40, "633 nm": 39, "650 nm": 39}, "permittivity_at_633_nm": {"ε1": 6.0, "ε2": 11}, "interband_ε2": {"0.5 eV": 17, "0.75 eV": 9.0, "1 eV": 5.0, "1.25 eV": 9.8, "1.5 eV": 14, "2 eV": 11, "3 eV": 5.3, "5 eV": 9.3}, "colour_CIELAB": {"L*": 69, "a*": -5, "b*": 7, "C*": 9}, "sunlight_absorbed_by_an_opaque_piece_percent": 61, "daylight_through_a_10_nm_film_percent": 36, "width_of_hyperbolic_range_eV": 0.0, "absorption_of_a_small_sphere_in_water_um2_per_um3": {"400 to 700 nm": 19, "700 to 1350 nm": 5.9}, "mean_interband_ε2_from_800_to_2500_nm": 9.9}, "structure": {"cell": {"a": 6.66, "b": 11.538, "c": 6.963, "beta": 108.61}, "sites": [["Ca", "2a", 0, 0, 0], ["Ca", "4g", 0, 0.3345, 0], ["Sc", "2d", 0, 0.5, 0.5], ["Hf", "4h", 0, 0.1669, 0.5], ["P", "4i", 0.236, 0, 0.7213], ["P", "8j", 0.2428, 0.3312, 0.7215]], "relaxed_in": "r²SCAN", "starting_structure": "a calculated one from the Alexandria database"}, "ground_state": {"method": "r²SCAN", "program": "dft", "energy_above_hull_meV_per_atom": 34, "magnetic_order": "none"}, "notes_on_the_results": {"notes": ["The free electrons' plasma energy is 2.74 eV (3.0 along a, 3.0 along b and 2.1 perpendicular to the ab plane). The plasmon is given for light polarised in the direction in which the crystal conducts best. That polarisation's ε₁ first rises through zero at 0.90 eV, but with an ε₂ of 7.0 that is too damped to count as a plasmon. The lowest zero that is sharp, or has little loss, is the plasmon at 16.97 eV.", "Up to 8 eV, the mean ε₂ of the transitions between bands has local peaks of 13 at 1.5 eV and 9.7 at 4.4 eV. For light polarised in the direction in which the crystal conducts best, the ε₂ of the transitions between bands is already over 1 at 0.3 eV, the lowest energy that is looked at, so no onset is given. A clear window, in which it stays under 1 just above the plasmon, is looked for only where the plasmon lies under 5 eV.", "At 633 nm, depending on the polarisation, the reflectance runs from 35 to 41%, a contrast of 6 points.", "Between 0.5 and 5 eV, a small sphere of it in water absorbs with its most prominent peak at 2.73 eV, where its cross-section for each volume is 29 μm² per μm³ and ε is −0.48 + 6.6i for the polarisation that absorbs most. By 5 eV that cross-section has risen further, to 39. The sphere's plasmon needs ε₁ near −3.5 and a small ε₂.", "From 6.09 eV to 6.51 eV, ε₁ is negative for one polarisation and positive for another, and that is the widest of several such stretches. But to count as hyperbolic it has to be larger in size than ε₂ in both, and no such range is 0.05 eV wide. Within that stretch it comes nearest at 6.40 eV, where ε is −1.6 + 6.1i along a and 0.14 + 7.2i perpendicular to the ab plane."]}, "run_times": {"this_property": ["r²SCAN single point with independent-particle optics (12 atoms, 294 k-points, 165 bands, k·p interpolation between the k-points): 50 s on 16 vCPUs (AMD EPYC)."]}}